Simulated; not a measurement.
{"formula": "Ba2GeS4", "space_group": "Pnma", "property": "point defect", "of": {"defect": "Fe on Ge's site"}, "method": {"name": "r²SCAN+rVV10 supercell at one k-point, searched from several starting structures in PBEsol, corrected for its size, and set against HSE06's band edges", "program": "VASP 6.6.1, with our DFT code for the band edges and the permittivity, and pydefect 0.10.1 for the correction", "known_error": "Twenty-nine levels of Ti to Cu, nearly all in tetrahedral semiconductors, were 0.2 eV from measured ones on average, but both in gaps of over 3.5 eV were 0.8 too high; formation energies were 0.5 eV off for Schottky and Frenkel pairs, nearly all in halides, and a like calculation of neutral oxygen vacancies was 0.8 eV off."}, "notes": ["Charges from +2 to −4 were calculated, in a supercell of 56 atoms whose images lie 11.3 Å apart. There, at one mean-value k-point, away from Γ, VASP relaxed 40 defect structures with PBEsol, and then, with r²SCAN+rVV10, the best at each charge that the defect held. A relaxation stops, often at its first step in the second functional, once it is predicted to gain under 4 meV more in the first or 8 meV in the second, and that gain is counted. One that runs out of steps may have up to 50 meV left. The size correction (after Kumagai and Oba) uses a static permittivity of 13 to 21 by axis.", "The remaining notes are on the crystal's structure and ground state.", "A real form can lie above another if it is made at high pressure or temperature. DFT can also misrank two forms, as r²SCAN puts rutile above anatase, and hcp Co above bcc.", "The gap in r²SCAN+rVV10 is typically 20 to 30% too narrow, by our tests."], "caution": "Some of these results are doubtful; see the notes after them.", "structure": {"cell": {"a": 8.963, "b": 6.831, "c": 12.279}, "sites": [["Ba", "4c", 0.0186, 0.25, 0.1704], ["Ba", "4c", 0.3738, 0.25, 0.9179], ["Ge", "4c", 0.2725, 0.25, 0.5754], ["S", "4c", 0.0161, 0.25, 0.9048], ["S", "4c", 0.1877, 0.25, 0.4062], ["S", "8d", 0.1743, 0.5131, 0.6471]], "relaxed_in": "r²SCAN+rVV10", "starting_structure": "a measured one from the Crystallography Open Database"}, "values": {"host_band_gap_eV": 3.37, "stable_charges": [2, 1, 0, -1, -2], "transition_levels": [{"charges": "+2/+1", "above_valence_band_eV": 0.24, "below_conduction_band_eV": 3.12}, {"charges": "+1/0", "above_valence_band_eV": 0.7, "below_conduction_band_eV": 2.67}, {"charges": "0/-1", "above_valence_band_eV": 1.19, "below_conduction_band_eV": 2.17}, {"charges": "-1/-2", "above_valence_band_eV": 2.82, "below_conduction_band_eV": 0.55}], "formation_energy_with_fermi_level_at_valence_band_top_eV": {"+2": -0.41, "+1": -0.17, "0": 0.53, "-1": 1.73, "-2": 4.54, "-3": 8.28, "-4": 11.67}, "formation_energy_with_fermi_level_in_mid_gap_eV": 0.04, "growth_for_these_energies": {"favours_the_defect": "most", "chemical_potentials_from_elements_at_0_K_eV": {"Fe": -1.09, "Ge": -1.29}, "in_equilibrium_with": ["solid Ba₃GeS₅ from the Materials Project", "solid FeS₂ from the Materials Project"]}, "unpaired_electrons": {"+2": 2, "+1": 3, "0": 4, "-1": 5, "-2": 4}, "capture_of_a_carrier": {"charge_before": 0, "captures": "electron", "zero_phonon_line_eV": 2.17, "relaxation_energy_eV": 0.53, "mean_phonon_energy_meV": 36, "huang_rhys_factor": 14.8, "classical_barrier_to_nonradiative_capture_eV": 1.26, "emission_peak_if_radiative_eV": 1.64, "emission_width_at_300_K_eV": 0.42}}, "ground_state": {"method": "r²SCAN+rVV10", "program": "our DFT code", "energy_above_hull_meV_per_atom": 15, "magnetic_order": "none"}, "notes_on_the_results": {"notes": ["The perfect crystal gains by a distortion that a defect or a carrier set off in another calculation, so it is probably unstable at 0 K, and these numbers are for the undistorted form.", "Aligned by the mean electrostatic potential, HSE06's valence-band top lies 0.38 eV below r²SCAN+rVV10's, and its conduction-band bottom 0.23 eV above r²SCAN+rVV10's, whose gap is 2.76 eV with the supercell's settings. Unless it is said below, a deep level stays put while those edges move, so its depth changes by that edge's shift.", "At a charge of −2, with four unpaired electrons and 91% of the atoms' spin on one Fe, it has 4 S at 2.26 to 2.33 Å, where Ge had 4 S at 2.19 to 2.21 Å. At a charge of −1, with five unpaired electrons and 83% of the atoms' spin on one Fe, it has 4 S at 2.22 to 2.27 Å, where Ge had 4 S at 2.19 to 2.21 Å. At a charge of 0, with four unpaired electrons and 87% of the atoms' spin on one Fe, it has 4 S at 2.15 to 2.22 Å, where Ge had 4 S at 2.19 to 2.21 Å. At a charge of +1, with three unpaired electrons and 89% of the atoms' spin on one Fe, it has 4 S at 2.10 to 2.14 Å, where Ge had 4 S at 2.19 to 2.21 Å. At a charge of +2, with two unpaired electrons and 91% of the atoms' spin on one Fe, it has 4 S at 2.06 Å, where Ge had 4 S at 2.19 to 2.21 Å.", "At a charge of 0 the defect can capture an electron from the conduction-band bottom, which frees 2.17 eV. The atoms then move, by 4.5 amu^½ Å in mass-weighted distance, and give 0.53 eV to phonons, so the emission peaks at 1.64 eV. Of that relaxation, 0.24 eV is the correction for the cell's size, mostly for the ions' polarisation beyond it. The motion and its forces are only those within the cell. By the forces that set off that motion, the phonons' mean energy is 36 meV, and so the Huang–Rhys factor is 15. That makes the band 0.33 eV wide at half its height in the cold, and 0.42 eV at 300 K. The two states' parabolas cross 1.3 eV up, which is the classical barrier to capture without light. Any error in HSE06's gap passes into these energies. Stiff modes rule the phonons' mean energy, so the Huang–Rhys factor is a lower bound. This isn't the light of a transition within Fe's own d or f shells, which wasn't calculated. The electron is taken from its band's edge, though by this method it first traps itself in this crystal, by 0.47 eV, which would lower the zero-phonon line by as much. In our tests in GaN, this method's emission peaks were 0.15 to 0.9 eV too low.", "Where Fe has a partly filled d or f shell, its levels are less sure, since r²SCAN misplaces such a shell. That near the valence-band top, and at so high a charge, (+2/+1) may not lie in the gap at all, given the error of the correction for the cell's size.", "With the Fermi level less than 0.21 eV above the valence-band top, or less than 1.64 eV below the conduction-band bottom, its energy is below zero, so it would form until it had pushed the Fermi level back.", "At a charge of −3 and −4, where it isn't stable, the last carriers may be the band's own, which only so small a cell holds near the defect. The level (+2/+1) lies inside r²SCAN's own valence band, and would leave the gap if it moved with that edge to HSE06's. By this method, the last hole at a charge of +2 is bound hardly more deeply, if at all, than one that traps itself in the perfect crystal, which gains 0.38 eV with its self-interaction avoided. So it may belong or pass to the host, and that charge may not be stable. By this method, the last electron at a charge of −2 is bound hardly more deeply, if at all, than one that traps itself in the perfect crystal, which gains 0.47 eV with its self-interaction avoided. So it may belong or pass to the host, and that charge may not be stable. Only the nearest neighbours are listed, so longer bonds may be left out. HSE06 often makes so wide a gap too narrow, by a few tenths of an eV or, in the widest, by over 2 eV, so levels may lie further from one edge or both than is given, and one just inside the true gap may be missed. The edges' error also passes into the formation energies of charged states, and of those with a shallow or localised carrier.", "The remaining notes are on the crystal's structure and ground state.", "The crystal lies 15 meV per atom above another structure of this formula, one built by analogy with a form of Sr₂GeS₄, in space group P2_1/m."]}, "run_times": {"this_property": ["Our DFT code, r²SCAN single point (28 atoms, 18 k-points): 24 s on 4 vCPUs (AMD EPYC).", "Our DFT code, r²SCAN single point (28 atoms, 48 k-points): 8 s on 16 vCPUs (AMD EPYC).", "Our DFT code, r²SCAN single point with band energies, 2 runs (28 atoms, 18 k-points): 13 s (bands at 19 k-points) and 22 s (bands at 44 k-points) on 16 vCPUs (AMD EPYC).", "Our DFT code, HSE06 single point with band energies (28 atoms, 18 k-points, bands at 1 k-point): 3.6 min on 32 vCPUs (AMD EPYC).", "Our DFT code, r²SCAN single point with band energies (28 atoms, 32 k-points, bands at 4 k-points): 14 s on 16 vCPUs (AMD EPYC).", "Our DFT code, r²SCAN DFPT Γ-point phonons, permittivity and Born charges with their ground state (28 atoms, 24 k-points, further k-points of its own for the field's response): 3.8 min on 16 vCPUs (AMD EPYC).", "pydefect, finite-size charge corrections, 43 runs: 2 to 3 s each on 4 vCPUs (AMD EPYC), summing to 1.8 min.", "Its runs, timed or not, include those on the perfect crystal, and any on an element, but not those behind its hull of competing phases."]}}